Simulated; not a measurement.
{"formula": "WMo3Te2Se6", "space_group": "P-6m2", "property": "lattice thermal conductivity", "of": {"temperature_K": 300}, "method": {"name": "the phonons' Boltzmann equation with three-phonon, four-phonon and isotope scattering, and wave-like tunnelling between branches, on forces from r²SCAN+rVV10", "program": "The DFT code, phono3py 4.13 and FourPhonon 1.3, with our own scripts for the force constants", "known_error": "In our test of r²SCAN+rVV10 near 300 K on 14 crystals of layers or chains, and none of molecules, it was typically a factor of 1.4 from the measured value, and mostly too high."}, "notes": ["W and Mo are ordered here on sites with like surroundings, over which a real sample may mix them at random. The conductivity is the ordered model's. Scattering by disorder is left out, so the disordered alloy's may be several times lower, above all where it mixes unlike masses.", "The conductivity is a mean over directions, for the perfect lattice as it is at 0 K, whether or not that survives to this temperature.", "The force constants were fitted to the forces in 90 randomly displaced supercells, with Born charges found by perturbation theory with r²SCAN.", "Across weak bonds the value is the least sure: in three layered crystals, other random supercells moved it by 11 to 24%, and the ratio of the best direction to the worst by up to 37%.", "The strongest bonds set the cubic forces' share, which says little of a loosely held atom.", "The carriers' medians are weighted by the heat that each mode carries, and that of the free path needn't be the product of the other two. These medians follow whichever modes still carry the heat, so more scattering can raise them.", "The carriers' speed along a direction is only its part that way, and the figures that name no direction are of the mean.", "Branches are counted from the lowest at each wavevector.", "The phonons' mesh has 675 wavevectors, and a listed mode's share of the heat is that of all its equivalent wavevectors together. The modes nearest Γ also stand for the longer waves that the mesh misses, so their shares, and those of the lowest frequencies, depend on the mesh.", "The grains' walls are taken to scatter every phonon. The values by axis within one grain include tunnelling.", "An element's sites are numbered in the order in which the structure lists them.", "Wavevectors q are in the reciprocal axes of the conventional cell.", "The values leave out spin–orbit coupling.", "The remaining notes are on the crystal's structure and ground state.", "Without spin–orbit coupling, a narrow gap in r²SCAN+rVV10 of a compound of Sb, Te, Hg or Tl can be too wide as well as too narrow."], "caution": "Some of these results are doubtful; see the notes after them.", "values": {"conductivity_W_per_m_K": 28, "conductivity_by_axis_W_per_m_K": {"a": 41, "b": 41, "c": 0.97}, "isotopically_pure_conductivity_W_per_m_K": 30, "conductivity_in_100_nm_grains_W_per_m_K": 12, "conductivity_by_axis_within_one_100_nm_grain_W_per_m_K": {"a": 18, "b": 18, "c": 0.36}, "frequency_below_which_heat_is_carried_in_100_nm_grains_cm-1": {"50%": 81, "90%": 129}, "percent_of_heat_by_the_lowest_three_branches_in_100_nm_grains": 24, "lattice_thermal_diffusivity_mm2_per_s": 16, "isochoric_heat_capacity_MJ_per_m3_K": 1.76, "heat_carriers": {"median_free_path_nm": 120, "median_speed_km_per_s": 2.6, "median_lifetime_ps": 40, "percent_of_heat_capacity_that_carries_half_the_heat": 3.2}, "heat_carriers_along_the_best_direction": {"median_speed_km_per_s": 2.3, "median_lifetime_ps": 39, "percent_of_heat_capacity_that_carries_half_the_heat": 2.0}, "heat_carriers_along_the_worst_direction": {"median_speed_km_per_s": 1.2, "median_lifetime_ps": 110, "percent_of_heat_capacity_that_carries_half_the_heat": 0.1}, "frequency_below_which_heat_is_carried_cm-1": {"50%": 64, "90%": 115}, "percent_of_heat_by_frequency_cm-1": {"0 to 40": 24, "40 to 60": 19, "60 to 80": 23, "80 to 100": 16, "100 to 120": 11, "120 to 140": 4, "over 140": 3}, "percent_of_heat_by_branch": {"1": 7, "2": 8, "3": 8, "4": 7, "5": 6, "6": 7, "7 to 36": 57}, "modes_that_carry_the_most_heat": [{"branch": 8, "at": "q = (1/15, 0, 1/3)", "equivalent_wavevectors": 12, "frequency_cm-1": 37, "speed_km_per_s": 4.0, "lifetime_ps": 130, "percent_of_heat": 4.0}, {"branch": 8, "at": "q = (1/15, 0, 0)", "equivalent_wavevectors": 6, "frequency_cm-1": 37, "speed_km_per_s": 4.5, "lifetime_ps": 160, "percent_of_heat": 3.6}, {"branch": 10, "at": "q = (1/15, 0, 1/3)", "equivalent_wavevectors": 12, "frequency_cm-1": 39, "speed_km_per_s": 3.8, "lifetime_ps": 95, "percent_of_heat": 1.9}, {"branch": 11, "at": "q = (1/15, 0, 1/3)", "equivalent_wavevectors": 12, "frequency_cm-1": 43, "speed_km_per_s": 4.0, "lifetime_ps": 83, "percent_of_heat": 1.9}, {"branch": 9, "at": "q = (1/15, 1/15, 1/3)", "equivalent_wavevectors": 12, "frequency_cm-1": 60, "speed_km_per_s": 3.8, "lifetime_ps": 72, "percent_of_heat": 1.7}, {"branch": 12, "at": "q = (1/15, 0, 1/3)", "equivalent_wavevectors": 12, "frequency_cm-1": 44, "speed_km_per_s": 3.8, "lifetime_ps": 73, "percent_of_heat": 1.6}, {"branch": 9, "at": "q = (2/15, 0, 1/3)", "equivalent_wavevectors": 12, "frequency_cm-1": 68, "speed_km_per_s": 3.7, "lifetime_ps": 80, "percent_of_heat": 1.6}, {"branch": 9, "at": "q = (2/15, 1/15, 1/3)", "equivalent_wavevectors": 24, "frequency_cm-1": 84, "speed_km_per_s": 3.0, "lifetime_ps": 54, "percent_of_heat": 1.6}], "heat_capacity_weighted_anharmonic_linewidth_percent_of_frequency": 0.33, "cubic_forces_at_classical_thermal_displacements_percent_of_harmonic": 13, "four_phonon_percent_of_heat_carrying_phonons_scattering": 2, "tunnelling_percent_of_conductivity": 0}, "structure": {"cell": {"a": 3.358, "c": 26.789}, "sites": [["W", "1a", 0, 0, 0], ["Mo", "1b", 0, 0, 0.5], ["Mo", "2h", "1/3", "2/3", 0.2431], ["Te", "2h", "1/3", "2/3", 0.4303], ["Se", "2g", 0, 0, 0.1819], ["Se", "2g", 0, 0, 0.3043], ["Se", "2h", "1/3", "2/3", 0.0614]], "relaxed_in": "r²SCAN+rVV10", "starting_structure": "a calculated one from the Alexandria database"}, "ground_state": {"method": "r²SCAN+rVV10", "program": "dft", "energy_above_hull_meV_per_atom": 24, "magnetic_order": "none"}, "notes_on_the_results": {"notes": ["The conductivity would be 3% higher without four-phonon scattering, and 14% lower in the relaxation-time approximation.", "Our own correction for the longest sound waves, which phono3py's mesh samples poorly, gives 6% of the conductivity.", "By the fitted force constants, the lowest optical mode at Γ is 15 cm⁻¹, moving the atoms mostly perpendicular to c, with 31% of its kinetic energy on Te, 30% on W, 26% on Se (26% on Se3) and 12% on Mo (12% on Mo1); and the lowest mode of the waves that double the cell, at A, is 9 cm⁻¹, moving the atoms mostly perpendicular to c, with 42% of its kinetic energy on Te, 32% on Mo (16% on Mo2 and 16% on Mo1) and 26% on Se (13% on Se2 and 13% on Se1). Under 40 cm⁻¹ the fit can be off by tens of cm⁻¹, and can hide a weak instability. A mode can be low because its atoms are heavy, so these shares needn't show which atom is held most loosely.", "In its harmonic spectrum, by frozen waves, a mode at Γ or on the zone's boundary is too soft, beside the calculation's noise, to be sure of its frequency or that it's real.", "The remaining notes are on the crystal's structure and ground state.", "The crystal's relaxation began in space group P3m1 with 12 atoms in the primitive cell, and ended within 0.03 Å of the higher symmetry of space group P-6m2.", "Learned potentials relaxed some other structures of this formula and put them higher, and DFT didn't calculate them, so one may still be lower."]}, "run_times": {"this_property": ["Drawing of randomly displaced supercells: 2 s on 4 vCPUs (AMD EPYC).", "r²SCAN+rVV10 single point, 94 runs: from 8 s (36 atoms, 9 k-points) to 33 s (60 atoms, 12 k-points) on 16 vCPUs, summing to 28 min.", "r²SCAN DFPT permittivity and Born charges with their ground state (12 atoms, 242 k-points, further k-points of its own for the field's response): 53 s on 16 vCPUs (AMD EPYC).", "phono3py and FourPhonon, phonon Boltzmann transport with three-phonon scattering and randomly sampled four-phonon processes, after a fit of force constants to given forces (12 atoms, 675 three-phonon q-points): 3.5 min on 16 vCPUs (AMD EPYC).", "Together these used 8.6 vCPU-hours."]}}